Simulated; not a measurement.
{"formula": "Zr2C", "space_group": "P-3m1", "property": "plasma frequency and Fermi velocity", "method": {"name": "r²SCAN", "program": "The DFT code and BoltzTraP2 26.3.1", "known_error": "In our tests on 28 metals, its plasma frequencies missed the measured ones by 13% in the median and were mostly too high, most of all in the magnets Fe and FeSn, at 1.7 and 2.6 times the measured."}, "notes": ["BoltzTraP2 interpolated the bands from 415 irreducible k-points. The sums over the Fermi surface are at 300 K, without spin–orbit coupling. The plasma frequency is Drude's, unscreened. All electrons are taken to have one mean free path λ, which isn't calculated. Correlations that make electrons heavier are left out.", "These are the figures of the magnetic order that is given, and can change much with that order."], "caution": "The crystal's structure or ground state is in some doubt; see the notes after the results.", "structure": {"cell": {"a": 3.324, "c": 5.458}, "sites": [["Zr", "2d", "1/3", "2/3", 0.2324], ["C", "1a", 0, 0, 0]], "relaxed_in": "r²SCAN", "starting_structure": "a calculated one, made by putting other elements into a structure from the Materials Project or the Crystallography Open Database and relaxing it with the learned potential PET-OMat"}, "values": {"plasma_frequency_eV": 2.8, "rms_fermi_velocity_1e5_m_per_s": 3.31, "resistivity_times_mean_free_path_1e-16_ohm_m2": 22.7, "lowest_plasma_frequency_eV": 1.96, "highest_plasma_frequency_eV": 3.14, "resistivity_times_mean_free_path_along_best_axis_1e-16_ohm_m2": 19.8, "resistivity_times_mean_free_path_along_worst_axis_1e-16_ohm_m2": 32.0}, "ground_state": {"method": "r²SCAN", "program": "dft", "energy_above_hull_meV_per_atom": 45, "magnetic_order": "antiferromagnetic"}, "notes_on_the_results": {"notes": ["The plasma frequency is 3.14 eV in the ab plane and 1.96 along c, with a root mean square of 2.80. On their own k-mesh, these sums have 0.48 states per eV and atom at the Fermi level.", "The resistivity times λ is 19.8 × 10⁻¹⁶ Ω m² in the ab plane and 32.0 along c, with a harmonic mean of 22.7.", "The remaining notes are on the crystal's structure and ground state.", "The crystal lies 45 meV per atom above another structure of this formula, one built by analogy with a form of Ti₂C, in space group Fd-3m.", "Only some starts reach its moments, and DFT often gives such a metal moments that the real one lacks, so this one's may not be real."]}, "run_times": {"this_property": ["r²SCAN single point with band energies, 3 runs (3 atoms, 4,356 k-points, spin-polarised): from 16 s (bands at 173 k-points) to 20 s (bands at 320 k-points) on 16 vCPUs (AMD EPYC), summing to 53 s.", "BoltzTraP2, band interpolation and Boltzmann transport, 2 runs (3 atoms, 4 bands): 6 s (173 irreducible k-points) and 7 s (415 irreducible k-points) on 4 vCPUs (AMD EPYC).", "Together these used 15 vCPU-minutes."]}}